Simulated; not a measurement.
{"formula": "TaVIr2", "space_group": "P4/mmm", "property": "relaxed structure and formation energy", "method": {"name": "r²SCAN", "program": "dft", "known_error": "On magnetic metals in our tests, it missed measured formation enthalpies by 0.08 eV per atom and volumes by 2% on average. Its competing phases and elements may have used any of our builds. Put on one zero, their energies agreed within 0.13 meV per atom in nine of ten, but about one magnetic run in fifty ended in another state."}, "notes": ["A learned potential took the relaxation's first steps, and DFT finished it. No distortion of lower symmetry was looked for, except any that an order of spins or orbitals brings, so the crystal may be unstable against one.", "The values with spin–orbit coupling rest on a further run, with no atom moved and the spins started along c. All the others leave it out.", "The hull is built from a list of measured and predicted phases of these elements, in the same method. Most of those were relaxed by a learned potential and then loosely by DFT, which in a few left the potential's cell as it was.", "In our tests the cohesive energies of 22 transition metals missed by 0.4 eV per atom on average, and a compound carries its elements' errors in proportion.", "The states at the Fermi level are averaged over about 0.1 eV.", "The formation energy is relative to bcc Ta, bcc V and fcc Ir.", "Our list of phases has no other structure of this formula, so none was compared.", "r²SCAN can give a metal moments that are too large, or that the real one lacks, and can choose the wrong order."], "caution": "Some of these results are doubtful; see the notes after them.", "structure": {"cell": {"a": 2.828, "c": 7.383}, "sites": [["Ta", "1a", 0, 0, 0], ["V", "1b", 0, 0, 0.5], ["Ir", "2h", 0.5, 0.5, 0.271]], "relaxed_in": "r²SCAN", "before_relaxation": {"source": "a calculated one from the Alexandria database", "space_group": "P4/mmm", "cell": {"a": 2.832, "c": 7.486}, "sites": [["Ta", "1a", 0, 0, 0], ["V", "1b", 0, 0, 0.5], ["Ir", "2h", 0.5, 0.5, 0.2701]]}}, "values": {"formation_energy_eV_per_atom": -0.622, "energy_above_hull_meV_per_atom": 36, "cohesive_energy_eV_per_atom": 7.34, "band_gap_eV": 0.0, "states_at_fermi_level_per_eV_per_atom": 0.49, "unenhanced_sommerfeld_coefficient_mJ_per_K2_per_mol_of_atoms": 1.14, "density_g_per_cm3": 17.33, "volume_Å3_per_atom": 14.77, "magnetic_order": "antiferromagnetic", "kind_of_order_is_decided_in_this_method": true, "net_moment_μB_per_formula_unit": 0.0, "formation_energy_with_spin_orbit_eV_per_atom": -0.624, "band_gap_with_spin_orbit_eV": 0.0, "states_at_fermi_level_with_spin_orbit_per_eV_per_atom": 0.49, "dimensions_of_bonding": 3, "is_polar": false, "nearest_neighbours_Å": {"V–Ir": 2.62, "Ta–Ta": 2.83}, "neighbours": {"Ta": "4 Ta at 2.83 Å and 8 Ir at 2.83 Å [cuboctahedron]", "V": "8 Ir at 2.62 Å and 4 V at 2.83 Å [cuboctahedron]", "Ir": "4 V at 2.62 Å, 4 Ir at 2.83 Å and 4 Ta at 2.83 Å [cuboctahedron]"}, "shortest_distances_of_other_pairs_Å": {"Ta–V": 3.69}, "lowest_mixture_of_other_formulas": [{"formula": "TaIr2", "space_group": "I4_1/amd", "share_of_atoms": 0.5, "formation_energy_eV_per_atom": -0.723, "structure_is_from": "our own calculations"}, {"formula": "V3Ir", "space_group": "Pm-3n", "share_of_atoms": 0.333, "formation_energy_eV_per_atom": -0.563, "structure_is_from": "the Materials Project"}, {"formula": "TaIr", "space_group": "Cmcm", "share_of_atoms": 0.167, "formation_energy_eV_per_atom": -0.652, "structure_is_by_analogy": true}], "energy_above_that_mixture_meV_per_atom": 36}, "notes_on_the_results": {"notes": ["The TaIr in the mixture lies 11 meV per atom below a measured form, which is in space group Pmma (COD 1523600).", "In its magnetic order, a distortion shifts atoms by up to 0.04 Å, which is averaged out in the structure that is given."]}, "run_times": {"relaxation_and_ground_state": ["The learned potential PET-OMat, first guess at the structure, which DFT may not use (4 atoms): 6 s on 4 vCPUs (AMD EPYC).", "r²SCAN single point, 11 runs: from 6 s (4 atoms, 726 k-points, light settings) to 34 s (16 atoms, 196 k-points, spin-polarised, light settings) on 4 vCPUs (AMD EPYC), summing to 2.9 min.", "r²SCAN single point, 6 runs (spin-polarised): from 13 s (16 atoms, 192 k-points, light settings) to 55 s (16 atoms, 864 k-points) on 16 vCPUs (AMD EPYC), summing to 2.3 min.", "r²SCAN relaxation (4 atoms, 845 k-points, spin-polarised, 5 steps): 19 s on 4 vCPUs (AMD EPYC).", "r²SCAN relaxation, 5 runs (spin-polarised): from 13 s (4 atoms, 3,456 k-points, 5 steps) to 1.9 min (16 atoms, 864 k-points, 6 steps) on 16 vCPUs (AMD EPYC), summing to 3.5 min.", "r²SCAN single point, 2 runs (8 atoms, spin-polarised, light settings): 61 s (384 k-points) and 62 s (400 k-points) on 4 vCPUs (AMD EPYC).", "r²SCAN single point with band energies (16 atoms, 864 k-points, bands at 197 k-points, spin-polarised): 92 s on 16 vCPUs (AMD EPYC).", "r²SCAN single point with density of states (16 atoms, 96 k-points, 768-point k-mesh for the density of states, spin-polarised): 34 s on 16 vCPUs (AMD EPYC).", "r²SCAN+SOC single point with density of states (16 atoms, 96 k-points, 768-point k-mesh for the density of states): 2.1 min on 16 vCPUs (AMD EPYC).", "Together these used 3.0 vCPU-hours."]}}